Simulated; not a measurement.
{"formula": "RuMo2Te4", "space_group": "P-1", "property": "refractive index and optical absorption", "method": {"name": "r²SCAN+rVV10 by independent particles, moved to HSE06's gap, without excitons, local fields, phonons or spin–orbit coupling", "program": "dft", "known_error": "In our test on PbTe, whose gap spin–orbit coupling nearly closes, this method falsely made it a solar cell of 28% efficiency."}, "notes": ["The onsets share the error of HSE06's gap. In our tests on 13 compounds of Ru, Rh or Os without moments, to which it gave under 2.3 eV, HSE06's gap was always wider than the measured one, by 0.35 eV on average.", "The remaining notes are on the crystal's structure and ground state.", "With spin–orbit coupling a gap in r²SCAN+rVV10 is usually too narrow, so it needn't be nearer the real one than the gap without."], "caution": "Some of these results are doubtful; see the notes after them.", "values": {"refractive_index_at_long_wavelengths": 4.72, "electronic_permittivity": 22.3, "refractive_index_at_589_nm": 4.18, "refractive_index_at_589_nm_by_polarisation": {"at 43° from a": 3.93, "at 46° from c": 4.3, "at 12° from b": 4.33}, "birefringence_at_long_wavelengths": 0.468, "birefringence_at_589_nm": 0.401, "abbe_number": null, "onset_of_direct_absorption_at_1_per_μm_eV": 0.47, "onset_above_band_gap_eV": 0.08, "onset_of_direct_absorption_at_10_per_μm_eV": 0.98, "direct_absorption_at_589_nm_per_μm": 37, "efficiency_of_an_ideal_solar_cell_0.5_μm_thick_by_direct_absorption_percent": 9.0}, "structure": {"cell": {"a": 7.039, "b": 7.047, "c": 7.169, "alpha": 92.97, "beta": 94.81, "gamma": 94.56}, "sites": [["Ru", "2i", 0.0475, 0.4089, 0.244], ["Mo", "2i", 0.0838, 0.7528, 0.4513], ["Mo", "2i", 0.2548, 0.4627, 0.5893], ["Te", "2i", 0.1213, 0.2847, 0.8891], ["Te", "2i", 0.2346, 0.1248, 0.3807], ["Te", "2i", 0.2874, 0.799, 0.7931], ["Te", "2i", 0.3765, 0.6261, 0.2684]], "relaxed_in": "r²SCAN+rVV10", "starting_structure": "a guess, made by putting other elements into another crystal's structure, and relaxing or resizing it with learned potentials"}, "ground_state": {"method": "r²SCAN+rVV10", "program": "dft", "energy_above_hull_meV_per_atom": 0, "magnetic_order": "none"}, "notes_on_the_results": {"notes": ["Spin–orbit coupling takes much of HSE06's gap, so this spectrum, which lacks it, may be far from the real one.", "Every transition is moved up by 0.23 eV, which makes the least direct gap 0.44 eV, as in HSE06. The band gap in HSE06 is 0.39 eV, and without phonons nothing is absorbed between the two.", "The transition across r²SCAN+rVV10's least direct gap, at Γ, is weak: its Kane energy 2|p|²/m is 0.49 eV, as a mean over polarisations. The first transition at that point whose mean Kane energy is 1 eV or more lies 2.35 eV higher.", "Some polarisation reaches 1 per μm at 0.44 eV, and at 0.70 eV all of them do, a spread of 0.27 eV. The first polarisation lies at 42° from b and the last at 23° from a, 88° apart.", "Up to 7 eV, the mean ε₂, smoothed by 0.1 eV, has a peak of 19 at 3.1 eV.", "Light of 589 nm lies above the direct gap, so the index there is the real part of a complex one, which we haven't tested and which can change fast with the wavelength. The mean index doesn't rise from 656 nm to 486, where it is 4.46 and 4.07, so it has no Abbe number.", "Sunlight (AM1.5G) offers 67.1 mA/cm² above the band gap of 0.39 eV, of which a film 500 nm thick on a mirror, with no reflection at its front, absorbs 66.2. With only the radiative loss of a perfect absorber with that gap, a film's efficiency would be 9.0%. That is as uncertain as the absorption near the edge.", "The shift exceeds the gap that it corrects, so the strength of the absorption near the edge is uncertain. If p, d or f levels of Te form a band edge, spin–orbit coupling mixes them, which can brighten a weak or forbidden transition, though not one that parity forbids, and can shrink the spread between polarisations.", "Spin–orbit coupling, which is left out, narrows the least direct gap by 0.19 eV, and may move the onsets by as much. A solar cell's efficiency could be far from this one.", "Spin–orbit coupling may invert these bands, which would make this spectrum's edge false.", "The remaining notes are on the crystal's structure and ground state.", "Learned potentials relaxed some other structures of this formula and put them higher, and DFT didn't calculate them, so one may still be lower.", "In r²SCAN+rVV10, a gap as narrow as this crystal's is often half the real one, or less.", "Spin–orbit coupling takes the ground state's density of states at the Fermi level from 0.00 to 0.02 per eV per atom."]}, "run_times": {"this_property": ["HSE06 single point with band energies, 2 runs (14 atoms, 48 k-points): 43 s (bands at 4 k-points) and 44 s (bands at 7 k-points) on 32 vCPUs (AMD EPYC).", "HSE06 single point (14 atoms, 48 k-points): 22 s on 32 vCPUs (AMD EPYC).", "r²SCAN+rVV10 single point with independent-particle optics (14 atoms, 90 k-points, 203 bands, k·p interpolation between the k-points): 59 s on 16 vCPUs (AMD EPYC).", "r²SCAN+rVV10 single point with independent-particle optics (14 atoms, 90 k-points, 1 k-point for the optics, 48 empty bands): 36 s on 16 vCPUs (AMD EPYC).", "Together these used 83 vCPU-minutes."]}}